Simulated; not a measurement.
{"formula": "HfMnRu2", "space_group": "Fm-3m", "property": "Mössbauer parameters", "of": {"nucleus": "99Ru"}, "method": {"name": "r²SCAN", "program": "dft", "known_error": "In our tests its isomer shifts missed 11 measured ones by 0.06 mm/s on average, of a range of 1.9."}, "notes": ["The parameters are for atoms at rest. Velocities are for the γ ray of 89.4 keV. The coupling is eQVzz, for the excited level's tabulated quadrupole moment Q of +231 mb (Stone, IAEA, INDC(NDS)-0833, 2021).", "The hyperfine field rests on the calculated magnetic order, leaves out its orbital and dipolar parts, which can be as large, and isn't given as a value. In our tests on two oxides, with parallel spins, it was 0.9 and 2.9 times the measured one.", "The isomer shift is against Ru metal, from the density at the nucleus by a straight line that is fitted to the measured shifts of 11 sites. Four of those are complex ions, which we calculated in salts of our own choice. We haven't compared this nucleus's calculated couplings with measured ones.", "Spin–orbit coupling is left out, which can move the gradients at and beside Hf. In our tests it moved some heavy elements' by next to nothing, and Bi's in Bi₂Se₃ by over half.", "The gradients are those of the magnetic state, whose order, uneven filling of the orbitals or slight distortion can give a site a gradient or an asymmetry that the structure's symmetry forbids.", "The remaining notes are on the crystal's structure and ground state.", "r²SCAN can give a metal moments that are too large, or that the real one lacks, and can choose the wrong order."], "caution": "The crystal's structure or ground state is in some doubt; see the notes after the results.", "structure": {"cell": {"a": 6.254}, "sites": [["Hf", "4a", 0, 0, 0], ["Mn", "4b", 0.5, 0.5, 0.5], ["Ru", "8c", 0.25, 0.25, 0.25]], "relaxed_in": "r²SCAN", "starting_structure": "a calculated one from the Alexandria database"}, "values": {"sites": {"Ru": {"isomer_shift_mm_per_s": -0.18, "quadrupole_coupling_mm_per_s": 0.09, "Vzz_1e21_V_per_m2": 1.21, "asymmetry": 0, "Vzz_axis": "along ⟨111⟩ (along its bonds to Hf and Mn)", "contact_hyperfine_field_T": null}}}, "ground_state": {"method": "r²SCAN", "program": "dft", "energy_above_hull_meV_per_atom": 51, "magnetic_order": "antiferromagnetic"}, "notes_on_the_results": {"notes": ["At Ru the calculation gives a contact hyperfine field of size 10.4 T.", "By Löwdin's projections, Ru's d orbitals hold 7.53 electrons, and dxy + dx²−y² − (dxz + dyz)/2 − dz² is +0.03, with z along the axis of Vzz. These counts move charge from anions to cations, so they compare only between sites with like neighbours, and to about 0.03 electron. A positive imbalance makes Vzz more positive, but uneven p orbitals, which aren't counted, often outweigh it.", "The structure's symmetry would allow no gradient at Ru, but the magnetic order, or a distortion too slight to be shown, breaks that symmetry.", "The remaining notes are on the crystal's structure and ground state.", "In its magnetic order, a distortion strains the crystal by up to 0.4%, which is averaged out in the structure that is given."]}, "run_times": {"this_property": ["r²SCAN single point with electric field gradients, 2 runs (8 atoms, spin-polarised): 11 s (1,568 k-points) and 60 s (4,000 k-points) on 16 vCPUs.", "r²SCAN single point (8 atoms, 864 k-points, spin-polarised): 10 s on 16 vCPUs (AMD EPYC).", "Together these used 22 vCPU-minutes."]}}